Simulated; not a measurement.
{"series": "Binding of CN⁻, to give Fe(II) with n × cyanide, at a net charge of +2 − n", "what_changes": "the number of ligands, n", "about": "These values are gathered from the members' own records, and the series may have further members that aren't given here. A pair of members is compared in the methods that have both. The methods disagree on it if two put it in opposite orders, each by more than any stated margin, and it's otherwise too close to tell if one is within that margin. Signs are counted likewise. A percentage is null where the mean size is within the margin. Agreement between methods doesn't show that they're right.", "quantities": [{"quantity": "log₁₀ K of binding, with 12 outer waters", "methods_and_checks": ["Single points in def2-TZVPD and SMD water, with any CCSD(T) in a local approximation (DLPNO) and near its basis limit, on B3LYP-D4's structures and vibrations of the lowest forms that a learned potential proposed, at 25 °C. Any CCSD(T) has ωB97M-V's outer waters. All methods share their arrangements, which scatter by about 6 kJ/mol a solute, so small differences between members may be chance. Against 553 binding constants that were measured, or follow from measured constants, ωB97M-V's values with 12 outer waters were 2.5 powers of ten off on average (50% of their mean size), with a mean error of +1.8. The other methods' average misses were: PBE0-D3(BJ) 3.3, r²SCAN-D4 2.9, CCSD(T) 2.5 (on 131). Between like-charged cases that differ only in the ion or the ligand, the 2741 changes were off by 67% of their measured mean size, and 92% of the 1754 of a power of ten or more had the right sign. Within one oxidation state, the 2708 changes were off by 67% of their measured mean size, and 92% of the 1736 of a power of ten or more had the right sign. The check of ωB97M-V, whose marks were 2 powers of ten, 50% and 85%, was missed."], "members": [{"member": "n = 1", "note": "[Fe(H₂O)₆]²⁺ + CN⁻ ⇌ [Fe(CN)(H₂O)₅]⁺ + H₂O.", "ωB97M-V": 5.1, "PBE0-D3(BJ)": 5.9, "r²SCAN-D4": 7.1}, {"member": "n = 2", "note": "[Fe(CN)(H₂O)₅]⁺ + CN⁻ ⇌ [Fe(CN)₂(H₂O)₄] + H₂O.", "ωB97M-V": 6.0, "PBE0-D3(BJ)": 6.1, "r²SCAN-D4": 6.3}, {"member": "n = 3", "note": "[Fe(CN)₂(H₂O)₄] + CN⁻ ⇌ [Fe(CN)₃(H₂O)₃]⁻ + H₂O. Its record lists a doubt.", "ωB97M-V": 3.7, "PBE0-D3(BJ)": 4.9, "r²SCAN-D4": 5.2}, {"member": "n = 4", "note": "[Fe(CN)₃(H₂O)₃]⁻ + CN⁻ ⇌ [Fe(CN)₄(H₂O)₂]²⁻ + H₂O. Its record lists a doubt.", "ωB97M-V": 5.3, "PBE0-D3(BJ)": 5.4, "r²SCAN-D4": 21.7}, {"member": "n = 5", "note": "[Fe(CN)₄(H₂O)₂]²⁻ + CN⁻ ⇌ [Fe(CN)₅(H₂O)]³⁻ + H₂O. Its record lists a doubt.", "ωB97M-V": 8.4, "PBE0-D3(BJ)": 10.8, "r²SCAN-D4": 10.9}, {"member": "n = 6", "note": "[Fe(CN)₅(H₂O)]³⁻ + CN⁻ ⇌ [Fe(CN)₆]⁴⁻ + H₂O. Its record lists a doubt.", "ωB97M-V": 6.7, "PBE0-D3(BJ)": 9.9, "r²SCAN-D4": 10.2}], "agreement": {"margin": 0.5, "all methods": {"on_each_member's_sign": {"agree": 6, "disagree": 0}, "on_each_pair's_order": {"agree": 9, "disagree": 4, "too_close_to_tell": 2}}, "PBE0-D3(BJ) against ωB97M-V": {"on_each_member's_sign": {"agree": 6, "disagree": 0}, "on_each_pair's_order": {"agree": 12, "disagree": 0, "too_close_to_tell": 3}, "mean_difference": 1.3, "mean_absolute_difference_as_percent_of_the_mean_size": 22.2, "mean_absolute_difference_in_changes_between_members_as_percent_of_their_mean_size": 78.6}, "r²SCAN-D4 against ωB97M-V": {"on_each_member's_sign": {"agree": 6, "disagree": 0}, "on_each_pair's_order": {"agree": 10, "disagree": 4, "too_close_to_tell": 1}, "mean_difference": 4.37, "mean_absolute_difference_as_percent_of_the_mean_size": 74.4, "mean_absolute_difference_in_changes_between_members_as_percent_of_their_mean_size": 300.0}}}, {"quantity": "log₁₀ K of binding, with no outer waters", "methods_and_checks": ["Single points in def2-TZVPD and SMD water, with any CCSD(T) in a local approximation (DLPNO) and near its basis limit, on B3LYP-D4's structures and vibrations of the lowest forms that a learned potential proposed, at 25 °C. Each species' form was chosen by ωB97M-V, allowing for outer waters, and so needn't be its lowest without them, or in another method. Against 553 binding constants that were measured, or follow from measured constants, ωB97M-V's values with no outer waters were 9.3 powers of ten off on average (185% of their mean size), with a mean error of +9.3. The other methods' average misses were: PBE0-D3(BJ) 10.0, r²SCAN-D4 10.1, LC-ωPBE-D3(BJ) 10.4, CCSD(T) 9.1 (on 188). Between like-charged cases that differ only in the ion or the ligand, the 2741 changes were off by 121% of their measured mean size, and 93% of the 1754 of a power of ten or more had the right sign. Within one oxidation state, the 2708 changes were off by 120% of their measured mean size, and 93% of the 1736 of a power of ten or more had the right sign. The check of ωB97M-V, whose marks were 2 powers of ten, 50% and 85%, was missed."], "members": [{"member": "n = 1", "note": "[Fe(H₂O)₆]²⁺ + CN⁻ ⇌ [Fe(CN)(H₂O)₅]⁺ + H₂O.", "ωB97M-V": 9.3, "PBE0-D3(BJ)": 10.9, "r²SCAN-D4": 11.1, "LC-ωPBE-D3(BJ)": 10.9}, {"member": "n = 2", "note": "[Fe(CN)(H₂O)₅]⁺ + CN⁻ ⇌ [Fe(CN)₂(H₂O)₄] + H₂O.", "ωB97M-V": 7.1, "PBE0-D3(BJ)": 8.5, "r²SCAN-D4": 8.4, "LC-ωPBE-D3(BJ)": 8.5}, {"member": "n = 3", "note": "[Fe(CN)₂(H₂O)₄] + CN⁻ ⇌ [Fe(CN)₃(H₂O)₃]⁻ + H₂O. Its record lists a doubt.", "ωB97M-V": 5.7, "PBE0-D3(BJ)": 6.9, "r²SCAN-D4": 6.7, "LC-ωPBE-D3(BJ)": 7.1}, {"member": "n = 4", "note": "[Fe(CN)₃(H₂O)₃]⁻ + CN⁻ ⇌ [Fe(CN)₄(H₂O)₂]²⁻ + H₂O. Its record lists a doubt.", "ωB97M-V": 6.4, "PBE0-D3(BJ)": 6.7, "r²SCAN-D4": 21.7, "LC-ωPBE-D3(BJ)": 12.3}, {"member": "n = 5", "note": "[Fe(CN)₄(H₂O)₂]²⁻ + CN⁻ ⇌ [Fe(CN)₅(H₂O)]³⁻ + H₂O. Its record lists a doubt.", "ωB97M-V": 9.3, "PBE0-D3(BJ)": 11.8, "r²SCAN-D4": 13.4, "LC-ωPBE-D3(BJ)": 11.9}, {"member": "n = 6", "note": "[Fe(CN)₅(H₂O)]³⁻ + CN⁻ ⇌ [Fe(CN)₆]⁴⁻ + H₂O. Its record lists a doubt.", "ωB97M-V": 9.0, "PBE0-D3(BJ)": 12.4, "r²SCAN-D4": 13.1, "LC-ωPBE-D3(BJ)": 12.9}], "agreement": {"margin": 0.5, "all methods": {"on_each_member's_sign": {"agree": 6, "disagree": 0}, "on_each_pair's_order": {"agree": 7, "disagree": 4, "too_close_to_tell": 4}}, "PBE0-D3(BJ) against ωB97M-V": {"on_each_member's_sign": {"agree": 6, "disagree": 0}, "on_each_pair's_order": {"agree": 11, "disagree": 0, "too_close_to_tell": 4}, "mean_difference": 1.73, "mean_absolute_difference_as_percent_of_the_mean_size": 22.2, "mean_absolute_difference_in_changes_between_members_as_percent_of_their_mean_size": 68.5}, "r²SCAN-D4 against ωB97M-V": {"on_each_member's_sign": {"agree": 6, "disagree": 0}, "on_each_pair's_order": {"agree": 8, "disagree": 4, "too_close_to_tell": 3}, "mean_difference": 4.6, "mean_absolute_difference_as_percent_of_the_mean_size": 59.0, "mean_absolute_difference_in_changes_between_members_as_percent_of_their_mean_size": 287.4}, "LC-ωPBE-D3(BJ) against ωB97M-V": {"on_each_member's_sign": {"agree": 6, "disagree": 0}, "on_each_pair's_order": {"agree": 9, "disagree": 2, "too_close_to_tell": 4}, "mean_difference": 2.8, "mean_absolute_difference_as_percent_of_the_mean_size": 35.9, "mean_absolute_difference_in_changes_between_members_as_percent_of_their_mean_size": 108.4}}}, {"quantity": "the product's shortest bond from the centre to that ligand, in Å", "methods_and_checks": ["B3LYP-D4 in C-PCM water, with no outer waters. Each species' form was chosen by ωB97M-V, allowing for outer waters, and so needn't be its lowest without them, or in another method."], "members": [{"member": "n = 1", "note": "In [Fe(CN)(H₂O)₅]⁺.", "B3LYP-D4": 2.118}, {"member": "n = 2", "note": "In [Fe(CN)₂(H₂O)₄].", "B3LYP-D4": 2.144}, {"member": "n = 3", "note": "In [Fe(CN)₃(H₂O)₃]⁻.", "B3LYP-D4": 2.16}, {"member": "n = 4", "note": "In [Fe(CN)₄(H₂O)₂]²⁻.", "B3LYP-D4": 1.904}, {"member": "n = 5", "note": "In [Fe(CN)₅(H₂O)]³⁻.", "B3LYP-D4": 1.9}, {"member": "n = 6", "note": "In [Fe(CN)₆]⁴⁻.", "B3LYP-D4": 1.946}]}]}